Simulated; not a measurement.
{"formula": "Cd4Te3Se", "space_group": "R3m", "property": "point defect", "of": {"defect": "interstitial Se"}, "method": {"name": "HSE06 supercell at one k-point, with the atoms held where r²SCAN+rVV10 left them after a search in PBEsol, and corrected for its size", "program": "VASP 6.6.1, with our DFT code for the band gap and the permittivities, and pydefect 0.10.1 for the correction", "known_error": "This sort of defect wasn't checked systematically, but donors' levels deeper than 0.1 eV were 0.3 eV from measured ones on average, and anion vacancies' 0.5 eV."}, "notes": ["Charges from 0 to −2 were calculated, in a supercell of 56 atoms whose images lie 12.0 Å apart. There, at one mean-value k-point, away from Γ, VASP relaxed nine defect structures with PBEsol, and then, with r²SCAN+rVV10, the best at each charge that the defect held. A relaxation stops, often at its first step in the second functional, once it is predicted to gain under 4 meV more in the first or 8 meV in the second, and that gain is counted. One that runs out of steps may have up to 50 meV left. The size correction (after Kumagai and Oba) uses a static permittivity of 10.5 to 10.6 by axis.", "Only its likeliest places were calculated, so a lower one may have been missed. Only the nearest neighbours are listed, so longer bonds may be left out.", "The remaining notes are on the crystal's structure and ground state.", "Without spin–orbit coupling, a narrow gap in r²SCAN+rVV10 of a compound of Sb, Te, Hg or Tl can be too wide as well as too narrow.", "With spin–orbit coupling a gap in r²SCAN+rVV10 is usually too narrow, so it needn't be nearer the real one than the gap without."], "structure": {"cell": {"a": 4.536, "c": 44.43}, "sites": [["Cd", "3a", 0, 0, 0], ["Cd", "3a", 0, 0, 0.2473], ["Cd", "3a", 0, 0, 0.4948], ["Cd", "3a", 0, 0, 0.7424], ["Te", "3a", 0, 0, 0.184], ["Te", "3a", 0, 0, 0.4315], ["Te", "3a", 0, 0, 0.9364], ["Se", "3a", 0, 0, 0.6829]], "relaxed_in": "r²SCAN+rVV10", "starting_structure": "a calculated one from the Alexandria database"}, "values": {"host_band_gap_eV": 1.19, "stable_charges": [0], "further_charges_may_be_stable": true, "transition_levels": []}, "ground_state": {"method": "r²SCAN+rVV10", "program": "our DFT code", "energy_above_hull_meV_per_atom": 14, "magnetic_order": "none"}, "notes_on_the_results": {"notes": ["VASP then ran HSE06 on one of the defect's structures and on the perfect cell, with the atoms held. Those are the states that were stable in r²SCAN or might become so, and the hybrid hasn't tested any other charge. The valence-band top is the perfect cell's highest level, moved by r²SCAN's step from its k-point to the true top, and the gap of 1.2 eV is HSE06's by our DFT code. These values leave out spin–orbit coupling, which narrows the ground state's gap by 0.26 eV.", "The defect is neutral at every Fermi level, with no level found in the gap. No positive state was found to be stable in the gap. No negative state was found to be stable in the gap.", "Counting from the valence-band top, the study from r²SCAN+rVV10's energies, in the same gap, has no level in the gap.", "At a charge of 0, it has 1 Se at 2.38 Å and 2 Cd at 2.65 Å, and one Se atom has moved 1.2 Å away from it.", "No run was made at a positive charge, since the search stops where PBEsol shows no level of the defect's own for more holes, so such a state isn't ruled out.", "The remaining notes are on the crystal's structure and ground state.", "Another structure of this formula, one from the Materials Project in space group Pmm2, lies 6 meV per atom below the crystal."]}, "run_times": {"this_property": ["Our DFT code, r²SCAN single point, 2 runs (8 atoms): 11 s (49 k-points) and 16 s (128 k-points) on 4 vCPUs (AMD EPYC).", "Our DFT code, r²SCAN single point with band energies, 3 runs (8 atoms, 100 k-points): from 12 s (bands at 3 k-points) to 24 s (bands at 59 k-points) on 4 vCPUs, summing to 59 s.", "Our DFT code, HSE06 single point (8 atoms, 100 k-points): 95 s on 16 vCPUs (AMD EPYC).", "Our DFT code, r²SCAN DFPT Γ-point phonons, permittivity and Born charges with their ground state (8 atoms, 100 k-points, 675-point k-mesh for the density and further k-points of its own for the field's response): 1.9 min on 16 vCPUs (AMD EPYC).", "pydefect, finite-size charge corrections, 6 runs: 2 to 3 s each on 4 vCPUs, summing to 16 s.", "Its runs, timed or not, include those on the perfect crystal, and the semilocal search for the defect's structures."]}}